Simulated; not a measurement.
{"material": "Zn on InAs(001)", "family": "semiconductors under one contact", "design": {"semiconductor": "InAs", "face": "(001)", "contact": "Zn"}, "name": "Zn on InAs(001)", "semiconductor": "InAs", "semiconductor_face": "(001)", "contact": "Zn", "contact_structure": "hcp", "contact_space_group": "P6_3/mmc", "spin": "none, so any magnetic order is left out", "terminating_element": null, "segregated_element": null, "method": "Periodic cells of alternating semiconductor and contact, each with two interfaces and its own orientation of the contact, which takes the strain. The learned potential PET-MAD chose each cell's endings and arrangement. Our DFT code then relaxed all but the semiconductor's middle in r²SCAN (PAW, 480 eV). A barrier joins r²SCAN's Fermi level to the bulk's HSE06 band edges through the electrostatic potential in that middle, with spin–orbit coupling in the valence edge. It and the interface energy are means of the cell's two interfaces. The interface energy is against the bulk semiconductor and the strained contact, whose strain energy is the learned potential's, at the chemical potentials given, which are in the middle of any range that is left free, and against the pure element for any added atoms. That with no reservoir has each cell at the potentials that favour it least, of those that the two crystals allow. A relaxation has settled once its forces are under 0.12 eV/Å and the next step promises under 0.03 eV, or once they are under 0.35 eV/Å and two steps have gained under 0.03 eV.", "check_against_measurements": {"summary": "The calculated electron barriers were compared with 84 published values, for cleanly laid metals and a few silicides on 16 semiconductors, and their difference between two semiconductors under one contact was 0.42 eV off (root mean square), or 0.38 eV without two partly finished cases. Diamond, SiC, GaN and ZnO were then set aside, as their barriers had been 0.6 to 1.2 eV off in separate checks of changing the contact, and on the other eleven it was 0.30 eV off, against 0.58 eV for predicting none, with barriers that were 0.16 eV too low on average, and nearly 0.4 eV on ZnS, ZnTe and CdTe. The difference between two contacts on one III–V crystal was worse than predicting none, and so was that between two nitrides or other such compounds on Si or Ge. On Ge, counting a later comparison, six of the seven contacts that were calculated under 0.35 eV measure 0.49 to 0.60. The ordered alloys, InAs, GaSb, AlSb, AlP, BP, BAs, BeTe, CdSe, the polar faces of CdS, compound contacts on any of these but Si and Ge, hole barriers, interface energies and the effect of changing the face are unchecked.", "properties": {"electron barrier": {"bar": "missed, with an error in a change of 0.42 eV, against a bar of 0.40 and 1.50 for predicting no change, once two partly finished cases are counted", "least_change_taken_as_resolved": "0.45 eV"}}, "failed": {"a barrier's change between two contacts on one III–V crystal": "an error in a change of 0.22 eV, against a bar of 0.40 and 0.17 for predicting no change", "a barrier's change between two nitrides or other such compounds on Si or Ge": "an error in a change of 0.36 eV, against a bar of 0.40 and 0.26 for predicting no change"}}, "notes": ["arsenic's chemical potential is against its layers as r²SCAN relaxed them, which lie much further apart than in grey arsenic", "every interface is clean and at 0 K; the search lets the outer 3 to 4 Å of each crystal mix, which for a reactive metal can take up most or all of the contact, as that may be only 11 Å thick", "the search is short and can miss the lowest arrangement, and the barriers have no image lowering or band bending", "the k-mesh is shifted to leave out the zone's centre, so states at a band's very edge aren't sampled; a negative barrier means that the Fermi level lies in the band, and its size is rough", "VASP supplied the band edges' small steps from the k-mesh to the true extrema, and the spin–orbit shift"], "caution": "Some of these results are doubtful; see the notes after them.", "electron_barrier_eV": -0.4, "hole_barrier_eV": 0.65, "hse06_band_gap_eV": 0.25, "interface_energy_J_per_m2": null, "interface_energy_with_no_reservoir_J_per_m2": null, "values_are": "means over the cells", "cells_without_a_result": 0, "barrier_standard_error_eV": 0.08, "barrier_standard_error_is": "from the 0.14 eV by which such a contact's cells usually scatter", "chemical_potentials_against_the_elements_eV": {"In": -0.39, "As": -0.39, "Zn": 0.0}, "cells": [{"contact_face": "(0001)", "contact_strains_percent": [-1.4, -5.1], "area_angstrom2": 111.9, "formula": "As48In42Zn112", "electron_barrier_eV": -0.35, "hole_barrier_eV": 0.6, "interface_energy_J_per_m2": null, "rough_electron_barriers_at_the_semiconductors_upper_and_lower_faces_from_the_field_in_its_middle_eV": [-0.47, -0.23], "k_mesh": [4, 2, 1], "largest_force_eV_per_angstrom": 0.047, "relaxation_settled": true, "thickest_mixed_layer_angstrom": 0.0, "contact_atoms": 112, "contact_atoms_over_3.6_angstrom_from_the_semiconductors": 90, "structure_from_the_learned_potential": {"lattice_angstrom": [[8.638, 0.0, 0.0], [0.0, 12.957, 0.0], [4.396, 5.114, 38.527]], "species": ["Zn", "Zn", "Zn", "Zn", "Zn", "Zn", "Zn", "Zn", "Zn", "Zn", "Zn", "Zn", "Zn", "Zn", "Zn", "Zn", "Zn", "Zn", "Zn", "Zn", "Zn", "Zn", "Zn", "Zn", "Zn", "Zn", "Zn", "Zn", "Zn", "Zn", "Zn", "Zn", "Zn", "Zn", "Zn", "Zn", "Zn", "Zn", "Zn", "Zn", "Zn", "As", "As", "As", "As", "As", "As", "In", "In", "In", "In", "In", "In", "As", "As", "As", "As", "As", "As", "In", "In", "In", "In", "In", "In", "As", "As", "As", "As", "As", "As", "In", "In", "In", "In", "In", "In", "As", "As", "As", "As", "As", "As", "In", "In", "In", "In", "In", "In", "As", "As", "As", "As", "As", "As", "In", "In", "In", "In", "In", "In", "As", "As", "As", "As", "As", "As", "In", "In", "In", "In", "In", "In", "As", "As", "As", "As", "As", "As", "In", "In", "In", "In", "In", "In", "As", "As", "As", "As", "As", "As", "Zn", "Zn", "Zn", "Zn", "Zn", "Zn", "Zn", "Zn", "Zn", "Zn", "Zn", "Zn", "Zn", "Zn", "Zn", "Zn", "Zn", "Zn", "Zn", "Zn", "Zn", "Zn", "Zn", "Zn", "Zn", "Zn", "Zn", "Zn", "Zn", "Zn", "Zn", "Zn", "Zn", "Zn", "Zn", "Zn", "Zn", "Zn", "Zn", "Zn", "Zn", "Zn", "Zn", "Zn", "Zn", "Zn", "Zn", "Zn", "Zn", "Zn", "Zn", "Zn", "Zn", "Zn", "Zn", "Zn", "Zn", "Zn", "Zn", "Zn", "Zn", "Zn", "Zn", "Zn", "Zn", "Zn", "Zn", "Zn", "Zn", "Zn", "Zn"], "cartesian_positions_angstrom": [[8.583, 8.321, -15.526], [8.654, 3.14, -15.443], [4.225, 3.141, -15.439], [8.638, 5.722, -15.448], [4.253, 0.532, -15.515], [4.246, 5.723, -15.44], [4.306, 8.323, -15.523], [8.637, 0.533, -15.532], [8.578, 10.917, -15.456], [4.275, 10.917, -15.448], [6.44, 1.856, -15.013], [2.117, 9.638, -14.849], [2.126, 7.012, -14.744], [6.447, 4.445, -14.908], [6.448, 6.984, -14.756], [6.433, 12.204, -14.744], [2.123, 1.846, -14.68], [6.437, 9.649, -14.598], [2.129, 4.462, -14.533], [2.122, 12.137, -14.518], [0.052, 4.479, -12.868], [4.228, 4.477, -12.859], [4.263, 7.009, -12.934], [0.034, 7.012, -12.922], [8.615, 9.665, -12.94], [4.282, 1.819, -12.903], [8.602, 12.159, -12.906], [4.346, 9.653, -12.915], [8.63, 1.827, -12.9], [4.319, 12.146, -12.855], [6.458, 3.167, -12.596], [2.149, 8.424, -12.478], [6.459, 0.532, -12.349], [6.472, 8.21, -12.319], [2.133, 0.536, -12.254], [2.142, 3.086, -12.094], [6.466, 5.694, -12.129], [6.576, 10.923, -11.565], [2.393, 10.668, -11.278], [2.168, 6.311, -11.194], [6.48, 2.141, -10.252], [6.48, 8.925, -10.026], [2.155, 4.268, -9.977], [2.167, 12.715, -9.98], [6.474, 4.467, -9.915], [2.164, 8.532, -9.927], [6.477, 12.795, -9.796], [8.594, 8.652, -8.459], [4.367, 8.657, -8.452], [4.278, 4.347, -8.39], [0.034, 4.341, -8.386], [0.079, 12.896, -8.362], [4.24, 12.919, -8.357], [4.313, 2.162, -6.893], [4.325, 6.511, -6.893], [4.313, 10.767, -6.858], [0.009, 2.148, -6.899], [-0.003, 6.508, -6.895], [0.005, 10.754, -6.858], [6.478, 10.797, -5.344], [6.478, 2.16, -5.344], [6.478, 6.478, -5.344], [2.16, 10.797, -5.344], [2.16, 2.16, -5.344], [2.16, 6.478, -5.344], [6.478, 0.0, -3.818], [6.478, 4.319, -3.818], [6.478, 8.638, -3.818], [2.16, 0.0, -3.818], [2.16, 4.319, -3.818], [2.16, 8.638, -3.818], [0.0, 8.638, -2.29], [0.0, 0.0, -2.29], [0.0, 4.319, -2.29], [4.319, 8.638, -2.29], [4.319, 0.0, -2.29], [4.319, 4.319, -2.29], [0.0, 10.797, -0.764], [0.0, 2.16, -0.764], [0.0, 6.478, -0.764], [4.319, 10.797, -0.764], [4.319, 2.16, -0.764], [4.319, 6.478, -0.764], [2.16, 6.478, 0.764], [2.16, 10.797, 0.764], [2.16, 2.16, 0.764], [6.478, 6.478, 0.764], [6.478, 10.797, 0.764], [6.478, 2.16, 0.764], [2.16, 8.638, 2.29], [2.16, 0.0, 2.29], [2.16, 4.319, 2.29], [6.478, 8.638, 2.29], [6.478, 0.0, 2.29], [6.478, 4.319, 2.29], [4.319, 4.319, 3.818], [4.319, 8.638, 3.818], [4.319, 0.0, 3.818], [0.0, 4.319, 3.818], [0.0, 8.638, 3.818], [0.0, 0.0, 3.818], [4.319, 6.478, 5.344], [4.319, 10.797, 5.344], [4.319, 2.16, 5.344], [0.0, 6.478, 5.344], [0.0, 10.797, 5.344], [0.0, 2.16, 5.344], [6.481, 2.13, 6.852], [6.481, 6.52, 6.851], [6.466, 10.8, 6.862], [2.157, 2.142, 6.855], [2.157, 6.508, 6.854], [2.167, 10.798, 6.858], [6.528, 4.326, 8.323], [2.191, 4.326, 8.346], [2.157, 8.656, 8.432], [2.145, 12.941, 8.426], [6.441, 8.66, 8.44], [6.433, 12.941, 8.438], [4.376, 4.336, 9.787], [0.034, 4.335, 9.83], [-0.019, 8.786, 9.917], [8.608, 12.825, 9.919], [4.289, 8.639, 9.998], [4.275, 0.005, 9.992], [8.658, 2.159, 11.347], [8.658, 6.5, 11.363], [4.353, 6.358, 11.536], [4.353, 2.292, 11.506], [4.328, 10.802, 11.68], [8.645, 10.803, 11.715], [2.189, 1.642, 12.549], [6.464, 1.66, 12.589], [2.186, 7.039, 12.56], [6.462, 7.03, 12.602], [2.21, 9.561, 12.767], [2.19, 12.065, 12.728], [6.458, 12.069, 12.743], [6.493, 9.556, 12.782], [3.437, 4.309, 12.991], [-0.065, 5.664, 13.649], [8.584, 2.974, 13.643], [2.184, 0.442, 14.846], [6.516, 0.458, 14.862], [6.513, 8.21, 14.914], [2.179, 8.222, 14.889], [2.22, 3.0, 14.945], [2.217, 5.652, 14.907], [6.43, 5.638, 15.02], [6.443, 3.018, 15.018], [2.195, 10.807, 15.117], [6.51, 10.807, 15.136], [0.031, 12.095, 15.645], [4.354, 12.108, 15.687], [0.033, 9.525, 15.756], [4.357, 9.511, 15.786], [4.349, 4.32, 15.619], [4.338, 1.696, 15.72], [4.338, 6.96, 15.693], [0.039, 6.996, 15.922], [0.049, 1.654, 15.939], [0.048, 4.314, 15.842], [4.382, 3.053, 18.287], [8.714, 3.049, 18.338], [6.538, 4.344, 17.477], [4.37, 5.61, 18.244], [2.24, 4.337, 17.373], [8.729, 5.616, 18.314], [6.526, 6.914, 17.632], [4.379, 8.216, 18.332], [2.238, 6.917, 17.54], [8.706, 8.224, 18.369], [6.532, 9.521, 17.567], [4.375, 10.837, 18.344], [2.214, 9.524, 17.524], [8.697, 10.838, 18.328], [6.525, 12.138, 17.545], [4.369, 0.447, 18.318], [2.207, 12.151, 17.504], [8.673, 0.445, 18.358], [6.509, 1.719, 17.556], [2.228, 1.725, 17.631], [4.418, 1.774, 20.675], [0.098, 1.775, 20.689], [6.571, 3.06, 20.102], [4.434, 4.345, 20.672], [2.259, 3.088, 20.154], [0.076, 4.348, 20.685], [6.563, 5.635, 21.274], [4.424, 6.939, 20.643], [2.255, 5.637, 21.063], [0.08, 6.945, 20.667], [6.567, 8.232, 20.159], [4.398, 9.532, 20.838], [2.249, 8.208, 20.089], [0.116, 9.537, 20.85], [6.572, 10.859, 20.246], [4.401, 12.126, 20.668], [2.25, 10.875, 20.128], [0.108, 12.124, 20.67], [6.57, 0.454, 21.156], [2.252, 0.493, 21.235]]}, "structure_relaxed_in_r2scan": {"lattice_angstrom": [[8.638, 0.0, 0.0], [0.0, 12.957, 0.0], [4.432, 5.122, 38.578]], "species": ["Zn", "Zn", "Zn", "Zn", "Zn", "Zn", "Zn", "Zn", "Zn", "Zn", "Zn", "Zn", "Zn", "Zn", "Zn", "Zn", "Zn", "Zn", "Zn", "Zn", "Zn", "Zn", "Zn", "Zn", "Zn", "Zn", "Zn", "Zn", "Zn", "Zn", "Zn", "Zn", "Zn", "Zn", "Zn", "Zn", "Zn", "Zn", "Zn", "Zn", "Zn", "As", "As", "As", "As", "As", "As", "In", "In", "In", "In", "In", "In", "As", "As", "As", "As", "As", "As", "In", "In", "In", "In", "In", "In", "As", "As", "As", "As", "As", "As", "In", "In", "In", "In", "In", "In", "As", "As", "As", "As", "As", "As", "In", "In", "In", "In", "In", "In", "As", "As", "As", "As", "As", "As", "In", "In", "In", "In", "In", "In", "As", "As", "As", "As", "As", "As", "In", "In", "In", "In", "In", "In", "As", "As", "As", "As", "As", "As", "In", "In", "In", "In", "In", "In", "As", "As", "As", "As", "As", "As", "Zn", "Zn", "Zn", "Zn", "Zn", "Zn", "Zn", "Zn", "Zn", "Zn", "Zn", "Zn", "Zn", "Zn", "Zn", "Zn", "Zn", "Zn", "Zn", "Zn", "Zn", "Zn", "Zn", "Zn", "Zn", "Zn", "Zn", "Zn", "Zn", "Zn", "Zn", "Zn", "Zn", "Zn", "Zn", "Zn", "Zn", "Zn", "Zn", "Zn", "Zn", "Zn", "Zn", "Zn", "Zn", "Zn", "Zn", "Zn", "Zn", "Zn", "Zn", "Zn", "Zn", "Zn", "Zn", "Zn", "Zn", "Zn", "Zn", "Zn", "Zn", "Zn", "Zn", "Zn", "Zn", "Zn", "Zn", "Zn", "Zn", "Zn", "Zn"], "cartesian_positions_angstrom": [[8.571, 8.325, -15.559], [8.681, 3.147, -15.49], [4.21, 3.148, -15.488], [8.649, 5.716, -15.487], [4.233, 0.526, -15.559], [4.238, 5.716, -15.49], [4.307, 8.329, -15.552], [8.645, 0.527, -15.563], [8.585, 10.914, -15.462], [4.277, 10.914, -15.446], [6.445, 1.857, -15.1], [2.117, 9.622, -14.869], [2.125, 7.029, -14.737], [6.447, 4.443, -14.852], [6.444, 6.99, -14.727], [6.43, 12.208, -14.721], [2.127, 1.834, -14.649], [6.436, 9.637, -14.604], [2.124, 4.486, -14.469], [2.12, 12.111, -14.502], [0.015, 4.45, -12.972], [4.24, 4.453, -12.961], [4.238, 6.992, -12.912], [0.032, 6.992, -12.907], [8.603, 9.664, -12.998], [4.26, 1.806, -12.921], [8.599, 12.168, -12.949], [4.323, 9.652, -12.963], [8.626, 1.814, -12.929], [4.288, 12.149, -12.902], [6.442, 3.125, -12.642], [2.128, 8.43, -12.472], [6.44, 0.53, -12.353], [6.452, 8.198, -12.294], [2.116, 0.554, -12.252], [2.128, 3.129, -12.157], [6.459, 5.652, -12.186], [6.595, 10.949, -11.549], [2.439, 10.623, -11.198], [2.196, 6.344, -11.105], [6.49, 2.178, -10.262], [6.487, 8.982, -10.004], [2.153, 4.248, -9.984], [2.181, 12.695, -9.974], [6.474, 4.503, -9.913], [2.17, 8.518, -9.861], [6.487, 12.837, -9.783], [8.585, 8.656, -8.451], [4.392, 8.661, -8.44], [4.278, 4.348, -8.408], [0.034, 4.344, -8.403], [0.094, 12.904, -8.376], [4.25, 12.933, -8.369], [4.312, 2.17, -6.877], [4.324, 6.506, -6.875], [4.313, 10.78, -6.843], [0.011, 2.154, -6.886], [-0.004, 6.505, -6.876], [0.006, 10.765, -6.84], [6.478, 10.797, -5.344], [6.478, 2.16, -5.344], [6.478, 6.478, -5.344], [2.16, 10.797, -5.344], [2.16, 2.16, -5.344], [2.16, 6.478, -5.344], [6.478, 0.0, -3.818], [6.478, 4.319, -3.818], [6.478, 8.638, -3.818], [2.16, 0.0, -3.818], [2.16, 4.319, -3.818], [2.16, 8.638, -3.818], [0.0, 8.638, -2.29], [0.0, 0.0, -2.29], [0.0, 4.319, -2.29], [4.319, 8.638, -2.29], [4.319, 0.0, -2.29], [4.319, 4.319, -2.29], [0.0, 10.797, -0.764], [0.0, 2.16, -0.764], [0.0, 6.478, -0.764], [4.319, 10.797, -0.764], [4.319, 2.16, -0.764], [4.319, 6.478, -0.764], [2.16, 6.478, 0.764], [2.16, 10.797, 0.764], [2.16, 2.16, 0.764], [6.478, 6.478, 0.764], [6.478, 10.797, 0.764], [6.478, 2.16, 0.764], [2.16, 8.638, 2.29], [2.16, 0.0, 2.29], [2.16, 4.319, 2.29], [6.478, 8.638, 2.29], [6.478, 0.0, 2.29], [6.478, 4.319, 2.29], [4.319, 4.319, 3.818], [4.319, 8.638, 3.818], [4.319, 0.0, 3.818], [0.0, 4.319, 3.818], [0.0, 8.638, 3.818], [0.0, 0.0, 3.818], [4.319, 6.478, 5.344], [4.319, 10.797, 5.344], [4.319, 2.16, 5.344], [0.0, 6.478, 5.344], [0.0, 10.797, 5.344], [0.0, 2.16, 5.344], [6.482, 2.132, 6.866], [6.483, 6.51, 6.864], [6.469, 10.798, 6.869], [2.158, 2.143, 6.871], [2.158, 6.497, 6.869], [2.17, 10.796, 6.87], [6.531, 4.322, 8.334], [2.181, 4.321, 8.361], [2.174, 8.652, 8.418], [2.162, 12.94, 8.416], [6.451, 8.657, 8.419], [6.45, 12.938, 8.419], [4.376, 4.323, 9.824], [0.028, 4.328, 9.885], [-0.006, 8.792, 9.914], [8.625, 12.808, 9.925], [4.308, 8.631, 10.008], [4.299, -0.007, 9.997], [8.652, 2.125, 11.349], [8.655, 6.53, 11.349], [4.358, 6.364, 11.531], [4.358, 2.258, 11.502], [4.31, 10.79, 11.663], [8.647, 10.791, 11.699], [2.186, 1.658, 12.596], [6.464, 1.66, 12.616], [2.18, 6.992, 12.605], [6.472, 6.998, 12.629], [2.203, 9.542, 12.793], [2.181, 12.065, 12.775], [6.461, 12.058, 12.772], [6.47, 9.538, 12.788], [3.313, 4.299, 13.008], [-0.058, 5.681, 13.647], [8.599, 2.948, 13.654], [2.19, 0.446, 14.91], [6.515, 0.461, 14.901], [6.507, 8.212, 14.932], [2.199, 8.223, 14.925], [2.195, 3.0, 14.975], [2.191, 5.656, 14.948], [6.44, 5.634, 14.984], [6.453, 3.033, 14.995], [2.208, 10.809, 15.099], [6.511, 10.809, 15.104], [0.044, 12.089, 15.762], [4.36, 12.115, 15.793], [0.035, 9.53, 15.685], [4.36, 9.517, 15.736], [4.344, 4.324, 15.538], [4.349, 1.727, 15.71], [4.35, 6.948, 15.768], [0.033, 7.007, 15.941], [0.038, 1.661, 15.956], [0.032, 4.319, 15.853], [4.386, 3.063, 18.334], [8.714, 3.056, 18.385], [6.538, 4.344, 17.449], [4.382, 5.623, 18.309], [2.252, 4.334, 17.375], [8.73, 5.629, 18.346], [6.523, 6.912, 17.549], [4.384, 8.211, 18.345], [2.237, 6.914, 17.512], [8.7, 8.228, 18.377], [6.541, 9.522, 17.548], [4.382, 10.844, 18.353], [2.215, 9.529, 17.516], [8.696, 10.844, 18.354], [6.534, 12.155, 17.49], [4.393, 0.457, 18.334], [2.215, 12.161, 17.521], [8.682, 0.447, 18.382], [6.517, 1.745, 17.549], [2.233, 1.741, 17.603], [4.396, 1.775, 20.699], [0.076, 1.779, 20.718], [6.55, 3.085, 20.03], [4.417, 4.344, 20.72], [2.236, 3.085, 20.127], [0.05, 4.35, 20.728], [6.548, 5.652, 21.306], [4.4, 6.961, 20.715], [2.236, 5.638, 21.07], [0.065, 6.962, 20.712], [6.544, 8.206, 20.087], [4.387, 9.54, 20.802], [2.235, 8.196, 20.05], [0.077, 9.54, 20.818], [6.551, 10.889, 20.145], [4.381, 12.126, 20.717], [2.231, 10.891, 20.113], [0.084, 12.119, 20.726], [6.55, 0.457, 21.214], [2.232, 0.502, 21.299]]}}, {"contact_face": "(10-10)", "contact_strains_percent": [5.9, -6.7], "area_angstrom2": 74.6, "formula": "As32In28Zn70", "electron_barrier_eV": -0.37, "hole_barrier_eV": 0.62, "interface_energy_J_per_m2": null, "rough_electron_barriers_at_the_semiconductors_upper_and_lower_faces_from_the_field_in_its_middle_eV": [-0.31, -0.42], "k_mesh": [4, 4, 1], "largest_force_eV_per_angstrom": 0.066, "relaxation_settled": true, "thickest_mixed_layer_angstrom": 1.8, "contact_atoms": 70, "contact_atoms_over_3.6_angstrom_from_the_semiconductors": 50, "structure_from_the_learned_potential": {"lattice_angstrom": [[-8.638, 0.0, 0.0], [-4.319, -8.638, 0.0], [-6.903, -5.755, 37.615]], "species": ["Zn", "Zn", "Zn", "Zn", "Zn", "Zn", "Zn", "Zn", "Zn", "Zn", "Zn", "Zn", "Zn", "Zn", "Zn", "Zn", "Zn", "Zn", "Zn", "Zn", "Zn", "Zn", "Zn", "Zn", "Zn", "Zn", "As", "As", "As", "As", "In", "In", "In", "In", "As", "As", "As", "As", "In", "In", "In", "In", "As", "As", "As", "As", "In", "In", "In", "In", "As", "As", "As", "As", "In", "In", "In", "In", "As", "As", "As", "As", "In", "In", "In", "In", "As", "As", "As", "As", "In", "In", "In", "In", "As", "As", "As", "As", "In", "In", "In", "In", "As", "As", "As", "Zn", "Zn", "Zn", "Zn", "Zn", "Zn", "Zn", "Zn", "As", "Zn", "Zn", "Zn", "Zn", "Zn", "Zn", "Zn", "Zn", "Zn", "Zn", "Zn", "Zn", "Zn", "Zn", "Zn", "Zn", "Zn", "Zn", "Zn", "Zn", "Zn", "Zn", "Zn", "Zn", "Zn", "Zn", "Zn", "Zn", "Zn", "Zn", "Zn", "Zn", "Zn", "Zn", "Zn", "Zn"], "cartesian_positions_angstrom": [[-10.258, -5.603, -15.683], [-8.324, -1.602, -15.393], [-3.968, -1.732, -15.638], [-5.987, -6.28, -15.782], [-8.274, -7.423, -15.576], [-4.063, -4.746, -15.009], [-6.377, -3.525, -14.906], [-8.724, -4.605, -13.886], [-6.041, -0.807, -14.475], [-3.603, -7.523, -15.053], [-1.74, -0.061, -14.995], [-1.909, -2.527, -14.053], [-9.783, -7.049, -13.415], [-3.803, -0.506, -13.197], [-6.594, -4.405, -12.491], [-8.284, -2.321, -12.783], [-4.464, -2.981, -13.2], [-4.605, -6.389, -12.907], [-7.458, 0.078, -12.52], [-7.161, -6.775, -13.37], [-5.633, -8.86, -12.342], [-11.115, -4.811, -12.973], [-6.007, -2.071, -11.326], [-2.824, -2.189, -11.309], [-6.34, -6.49, -10.884], [-10.949, -6.478, -11.097], [-6.434, -0.015, -9.965], [-6.481, -4.236, -9.908], [-2.123, -0.084, -9.9], [-2.212, -4.256, -10.05], [-4.282, -4.338, -8.388], [-4.316, 0.019, -8.362], [-8.581, -0.062, -8.367], [-8.705, -4.294, -8.448], [-4.313, -6.506, -6.894], [-8.641, -6.443, -6.899], [-8.637, -2.198, -6.862], [-4.319, -2.168, -6.885], [-6.478, -2.16, -5.344], [-2.16, -2.16, -5.344], [-6.478, -6.478, -5.344], [-10.797, -6.478, -5.344], [-6.478, 0.0, -3.818], [-2.16, 0.0, -3.818], [-6.478, -4.319, -3.818], [-2.16, -4.319, -3.818], [-4.319, -4.319, -2.29], [-8.638, -4.319, -2.29], [-8.638, 0.0, -2.29], [-4.319, 0.0, -2.29], [-4.319, -2.16, -0.764], [-8.638, -2.16, -0.764], [-4.319, -6.478, -0.764], [-8.638, -6.478, -0.764], [-10.797, -6.478, 0.764], [-6.478, -6.478, 0.764], [-6.478, -2.16, 0.764], [-2.16, -2.16, 0.764], [-2.16, -4.319, 2.29], [-6.478, -4.319, 2.29], [-6.478, 0.0, 2.29], [-2.16, 0.0, 2.29], [-4.319, 0.0, 3.818], [0.0, 0.0, 3.818], [-4.319, -4.319, 3.818], [-8.638, -4.319, 3.818], [-8.638, -6.478, 5.344], [-4.319, -6.478, 5.344], [-4.319, -2.16, 5.344], [-8.638, -2.16, 5.344], [-2.155, -2.158, 6.848], [-6.485, -2.166, 6.856], [-10.807, -6.492, 6.862], [-6.468, -6.474, 6.873], [-2.057, -0.011, 8.404], [-6.522, -0.013, 8.411], [-2.189, -4.319, 8.381], [-6.508, -4.308, 8.419], [-8.602, -8.673, 9.764], [-8.695, -4.07, 9.895], [-4.335, -4.174, 9.91], [-8.603, -0.105, 10.06], [-8.686, -6.486, 11.3], [-4.388, -6.383, 11.46], [-4.225, -2.027, 11.498], [-8.709, -2.265, 11.751], [-6.579, -5.961, 12.554], [-6.2, -1.567, 12.847], [-10.792, -6.127, 12.507], [-2.317, -1.68, 13.054], [-8.486, -0.269, 13.108], [-9.712, -3.872, 13.398], [-8.493, -8.161, 13.114], [-7.186, -3.771, 13.623], [-6.332, -8.135, 14.38], [-10.649, -8.276, 14.605], [-4.266, -6.482, 14.145], [-10.661, -5.604, 14.969], [-4.188, -1.156, 15.109], [-6.38, -5.806, 15.395], [-2.371, -2.915, 15.39], [-6.558, -2.242, 15.603], [-8.576, -7.086, 15.658], [-4.17, -4.926, 16.206], [-8.478, -4.449, 15.814], [-8.531, -0.136, 15.71], [-8.991, -2.301, 17.061], [-11.084, -7.126, 17.12], [-6.277, -4.369, 17.614], [-8.972, -8.675, 17.608], [-2.241, -0.434, 16.785], [-4.515, -6.114, 18.44], [-8.322, -6.223, 18.094], [-6.604, -1.871, 18.148], [-6.737, -8.109, 19.136], [-4.051, -2.626, 17.376], [-10.594, -4.451, 17.466], [-13.04, -8.637, 18.186], [-8.56, -3.896, 19.136], [-10.788, -8.373, 19.524], [-6.848, -5.669, 20.113], [-4.347, -1.48, 19.672], [-11.118, -3.236, 19.657], [-13.169, -7.639, 20.591], [-8.655, -7.71, 20.731], [-6.228, -3.177, 20.346], [-6.59, -9.802, 21.176], [-4.331, -5.057, 20.746], [-10.524, -5.796, 19.754], [-8.39, -1.543, 20.194]]}, "structure_relaxed_in_r2scan": {"lattice_angstrom": [[-8.638, 0.0, 0.0], [-4.319, -8.638, 0.0], [-6.859, -5.808, 37.655]], "species": ["Zn", "Zn", "Zn", "Zn", "Zn", "Zn", "Zn", "Zn", "Zn", "Zn", "Zn", "Zn", "Zn", "Zn", "Zn", "Zn", "Zn", "Zn", "Zn", "Zn", "Zn", "Zn", "Zn", "Zn", "Zn", "Zn", "As", "As", "As", "As", "In", "In", "In", "In", "As", "As", "As", "As", "In", "In", "In", "In", "As", "As", "As", "As", "In", "In", "In", "In", "As", "As", "As", "As", "In", "In", "In", "In", "As", "As", "As", "As", "In", "In", "In", "In", "As", "As", "As", "As", "In", "In", "In", "In", "As", "As", "As", "As", "In", "In", "In", "In", "As", "As", "As", "Zn", "Zn", "Zn", "Zn", "Zn", "Zn", "Zn", "Zn", "As", "Zn", "Zn", "Zn", "Zn", "Zn", "Zn", "Zn", "Zn", "Zn", "Zn", "Zn", "Zn", "Zn", "Zn", "Zn", "Zn", "Zn", "Zn", "Zn", "Zn", "Zn", "Zn", "Zn", "Zn", "Zn", "Zn", "Zn", "Zn", "Zn", "Zn", "Zn", "Zn", "Zn", "Zn", "Zn", "Zn"], "cartesian_positions_angstrom": [[-10.283, -5.601, -15.672], [-8.356, -1.603, -15.404], [-4.016, -1.76, -15.624], [-5.998, -6.276, -15.859], [-8.301, -7.422, -15.632], [-4.084, -4.719, -15.049], [-6.373, -3.539, -14.922], [-8.698, -4.631, -13.904], [-6.08, -0.75, -14.486], [-3.64, -7.472, -15.04], [-1.761, -0.046, -15.038], [-1.902, -2.51, -13.987], [-9.721, -7.053, -13.378], [-3.791, -0.495, -13.279], [-6.606, -4.375, -12.483], [-8.226, -2.277, -12.877], [-4.465, -2.997, -13.175], [-4.554, -6.37, -12.872], [-7.428, 0.102, -12.501], [-7.125, -6.75, -13.415], [-5.62, -8.817, -12.398], [-11.116, -4.866, -13.058], [-6.069, -2.108, -11.31], [-2.783, -2.212, -11.331], [-6.318, -6.51, -10.93], [-10.966, -6.461, -11.111], [-6.428, -0.017, -9.953], [-6.484, -4.277, -9.884], [-2.158, -0.098, -9.918], [-2.199, -4.257, -10.02], [-4.269, -4.35, -8.39], [-4.318, 0.021, -8.354], [-8.595, -0.074, -8.406], [-8.711, -4.292, -8.441], [-4.316, -6.522, -6.883], [-8.64, -6.44, -6.873], [-8.636, -2.187, -6.846], [-4.321, -2.173, -6.868], [-6.478, -2.16, -5.344], [-2.16, -2.16, -5.344], [-6.478, -6.478, -5.344], [-10.797, -6.478, -5.344], [-6.478, 0.0, -3.818], [-2.16, 0.0, -3.818], [-6.478, -4.319, -3.818], [-2.16, -4.319, -3.818], [-4.319, -4.319, -2.29], [-8.638, -4.319, -2.29], [-8.638, 0.0, -2.29], [-4.319, 0.0, -2.29], [-4.319, -2.16, -0.764], [-8.638, -2.16, -0.764], [-4.319, -6.478, -0.764], [-8.638, -6.478, -0.764], [-10.797, -6.478, 0.764], [-6.478, -6.478, 0.764], [-6.478, -2.16, 0.764], [-2.16, -2.16, 0.764], [-2.16, -4.319, 2.29], [-6.478, -4.319, 2.29], [-6.478, 0.0, 2.29], [-2.16, 0.0, 2.29], [-4.319, 0.0, 3.818], [0.0, 0.0, 3.818], [-4.319, -4.319, 3.818], [-8.638, -4.319, 3.818], [-8.638, -6.478, 5.344], [-4.319, -6.478, 5.344], [-4.319, -2.16, 5.344], [-8.638, -2.16, 5.344], [-2.157, -2.156, 6.862], [-6.481, -2.165, 6.874], [-10.807, -6.489, 6.877], [-6.465, -6.471, 6.886], [-2.046, -0.009, 8.4], [-6.515, -0.008, 8.412], [-2.186, -4.315, 8.375], [-6.503, -4.309, 8.417], [-8.59, -8.674, 9.783], [-8.694, -4.043, 9.92], [-4.328, -4.164, 9.927], [-8.594, -0.127, 10.094], [-8.672, -6.457, 11.276], [-4.376, -6.386, 11.474], [-4.214, -2.027, 11.516], [-8.648, -2.274, 11.788], [-6.592, -6.007, 12.592], [-6.19, -1.54, 12.856], [-10.761, -6.153, 12.522], [-2.311, -1.669, 13.055], [-8.506, -0.256, 13.111], [-9.72, -3.876, 13.4], [-8.504, -8.151, 13.11], [-7.188, -3.755, 13.568], [-6.355, -8.115, 14.375], [-10.647, -8.244, 14.581], [-4.259, -6.434, 14.123], [-10.633, -5.61, 14.991], [-4.24, -1.168, 15.135], [-6.361, -5.819, 15.416], [-2.43, -2.93, 15.358], [-6.679, -2.165, 15.565], [-8.56, -7.102, 15.662], [-4.158, -4.94, 16.218], [-8.459, -4.419, 15.776], [-8.522, -0.065, 15.7], [-8.937, -2.284, 17.039], [-11.073, -7.142, 17.142], [-6.297, -4.362, 17.577], [-8.963, -8.699, 17.624], [-2.25, -0.442, 16.743], [-4.554, -6.098, 18.475], [-8.417, -6.243, 18.133], [-6.542, -1.889, 18.132], [-6.733, -8.123, 19.149], [-3.999, -2.617, 17.437], [-10.594, -4.406, 17.442], [-13.038, -8.615, 18.169], [-8.589, -3.906, 19.136], [-10.793, -8.401, 19.573], [-6.883, -5.687, 20.184], [-4.368, -1.482, 19.738], [-11.12, -3.22, 19.674], [-13.179, -7.686, 20.623], [-8.662, -7.712, 20.764], [-6.213, -3.221, 20.308], [-6.588, -9.804, 21.198], [-4.34, -5.094, 20.797], [-10.622, -5.795, 19.693], [-8.43, -1.582, 20.139]]}}, {"contact_face": "(0001)", "contact_strains_percent": [3.9, 0.0], "area_angstrom2": 93.3, "formula": "As38In35Zn84", "electron_barrier_eV": -0.47, "hole_barrier_eV": 0.72, "interface_energy_J_per_m2": null, "rough_electron_barriers_at_the_semiconductors_upper_and_lower_faces_from_the_field_in_its_middle_eV": [-0.36, -0.58], "k_mesh": [4, 4, 1], "largest_force_eV_per_angstrom": 0.058, "relaxation_settled": true, "thickest_mixed_layer_angstrom": 0.0, "contact_atoms": 84, "contact_atoms_over_3.6_angstrom_from_the_semiconductors": 62, "structure_from_the_learned_potential": {"lattice_angstrom": [[4.319, 8.638, 0.0], [-8.638, 4.319, 0.0], [-3.988, -1.827, 35.846]], "species": ["Zn", "Zn", "Zn", "Zn", "Zn", "Zn", "Zn", "Zn", "Zn", "Zn", "Zn", "Zn", "Zn", "Zn", "Zn", "Zn", "Zn", "Zn", "Zn", "Zn", "Zn", "Zn", "Zn", "Zn", "As", "As", "As", "As", "As", "In", "In", "In", "In", "In", "As", "As", "As", "As", "As", "In", "In", "In", "In", "In", "As", "As", "As", "As", "As", "In", "In", "In", "In", "In", "As", "As", "As", "As", "As", "In", "In", "In", "In", "In", "As", "As", "As", "As", "As", "In", "In", "In", "In", "In", "As", "As", "As", "As", "As", "In", "In", "In", "In", "In", "As", "As", "As", "As", "As", "In", "In", "In", "In", "In", "As", "As", "As", "Zn", "Zn", "Zn", "Zn", "Zn", "Zn", "Zn", "Zn", "Zn", "Zn", "Zn", "Zn", "Zn", "Zn", "Zn", "Zn", "Zn", "Zn", "Zn", "Zn", "Zn", "Zn", "Zn", "Zn", "Zn", "Zn", "Zn", "Zn", "Zn", "Zn", "Zn", "Zn", "Zn", "Zn", "Zn", "Zn", "Zn", "Zn", "Zn", "Zn", "Zn", "Zn", "Zn", "Zn", "Zn", "Zn", "Zn", "Zn", "Zn", "Zn", "Zn", "Zn", "Zn", "Zn", "Zn", "Zn", "Zn", "Zn", "Zn", "Zn"], "cartesian_positions_angstrom": [[-2.205, 5.594, -13.775], [-1.719, 8.149, -13.862], [-1.235, 10.681, -13.766], [-4.444, 7.379, -13.862], [-0.246, 3.837, -13.635], [-6.917, 6.471, -13.718], [-0.963, 1.236, -13.637], [-5.098, 4.607, -13.6], [2.889, 7.171, -13.524], [-3.287, 12.368, -13.659], [0.84, 9.082, -13.514], [-2.992, 3.078, -13.502], [0.458, 6.37, -13.482], [2.34, 4.566, -12.824], [-3.77, 9.801, -13.354], [-3.57, 5.027, -11.652], [0.534, 1.151, -11.619], [-3.168, 7.511, -11.66], [-0.896, 5.475, -11.471], [-0.391, 7.97, -11.515], [-2.318, 11.143, -11.434], [-2.039, 1.816, -11.373], [-5.592, 6.518, -11.279], [1.651, 6.387, -11.042], [2.149, 8.493, -9.964], [-6.416, 8.538, -10.052], [-6.495, 4.452, -9.98], [-2.12, 3.87, -9.98], [-2.142, 9.074, -10.055], [-4.311, 8.688, -8.44], [0.082, 4.266, -8.419], [4.301, 8.618, -8.36], [0.017, 8.657, -8.373], [-4.281, 4.334, -8.386], [-0.01, 10.811, -6.879], [-4.296, 6.516, -6.925], [-4.31, 10.787, -6.867], [-0.002, 2.143, -6.873], [-0.015, 6.451, -6.928], [2.16, 6.478, -5.344], [-2.16, 2.16, -5.344], [-2.16, 6.478, -5.344], [-2.16, 10.797, -5.344], [-6.478, 6.478, -5.344], [2.16, 8.638, -3.818], [-2.16, 4.319, -3.818], [-2.16, 8.638, -3.818], [-6.478, 4.319, -3.818], [2.16, 4.319, -3.818], [-4.319, 8.638, -2.29], [0.0, 0.0, -2.29], [0.0, 4.319, -2.29], [0.0, 8.638, -2.29], [-4.319, 4.319, -2.29], [-4.319, 10.797, -0.764], [0.0, 2.16, -0.764], [0.0, 6.478, -0.764], [-4.319, 2.16, -0.764], [-4.319, 6.478, -0.764], [-2.16, 6.478, 0.764], [-2.16, 10.797, 0.764], [-6.478, 6.478, 0.764], [2.16, 6.478, 0.764], [-2.16, 2.16, 0.764], [-2.16, 8.638, 2.29], [-6.478, 4.319, 2.29], [2.16, 4.319, 2.29], [2.16, 8.638, 2.29], [-2.16, 4.319, 2.29], [0.0, 4.319, 3.818], [0.0, 8.638, 3.818], [-4.319, 4.319, 3.818], [-4.319, 8.638, 3.818], [4.319, 8.638, 3.818], [0.0, 6.478, 5.344], [-4.319, 2.16, 5.344], [-4.319, 6.478, 5.344], [-4.319, 10.797, 5.344], [0.0, 2.16, 5.344], [-6.464, 6.459, 6.862], [2.153, 6.529, 6.848], [-2.158, 2.153, 6.856], [-2.17, 6.481, 6.868], [-2.161, 10.795, 6.861], [-6.415, 8.667, 8.335], [-2.142, 8.64, 8.409], [-2.251, 4.3, 8.405], [2.133, 8.662, 8.446], [-6.462, 4.305, 8.436], [0.01, 4.317, 9.698], [-4.327, 12.809, 9.911], [-4.303, 8.888, 9.904], [-0.027, 8.891, 9.99], [-4.35, 3.997, 10.022], [0.102, 6.423, 11.377], [-4.558, 6.561, 11.395], [0.009, 2.262, 11.424], [-4.025, 10.852, 11.697], [-0.236, 10.629, 12.049], [2.167, 6.634, 12.651], [-6.518, 6.045, 12.765], [-3.862, 4.46, 12.812], [-1.874, 2.885, 12.87], [4.034, 8.628, 12.963], [-5.06, 8.853, 13.002], [-6.438, 3.479, 13.124], [-0.666, 8.09, 13.174], [0.936, 4.057, 13.082], [-1.316, 5.394, 13.187], [-2.532, 9.686, 13.314], [-3.115, 7.17, 13.297], [1.58, 9.201, 13.292], [-5.308, 4.903, 15.046], [-1.153, 1.468, 15.216], [2.56, 7.537, 15.246], [-3.349, 3.014, 15.158], [2.045, 5.011, 15.211], [-0.634, 3.998, 15.281], [-2.798, 5.634, 15.398], [-7.239, 6.676, 15.3], [-4.098, 10.104, 15.474], [-0.046, 6.567, 15.431], [-7.832, 4.039, 15.418], [-4.705, 7.489, 15.406], [-1.552, 10.91, 15.509], [-2.109, 8.278, 15.549], [0.372, 9.133, 15.55], [-5.745, 6.269, 17.52], [-6.325, 3.714, 17.682], [-2.592, 9.759, 17.782], [-3.165, 7.12, 17.698], [0.866, 3.763, 17.558], [0.308, 1.146, 17.575], [-4.597, 11.499, 17.726], [-5.165, 8.887, 17.654], [-1.172, 5.407, 17.642], [-1.729, 2.851, 17.575], [2.062, 8.902, 17.585], [1.48, 6.323, 17.608], [-3.745, 4.538, 17.641], [0.014, 10.614, 17.689], [-0.552, 7.995, 17.784], [-4.693, 7.463, 19.866], [-5.23, 4.875, 19.839], [-1.518, 10.899, 19.96], [-2.14, 8.307, 19.957], [1.878, 4.856, 19.808], [-7.298, 6.63, 19.758], [-7.862, 4.003, 19.954], [-4.132, 10.058, 19.963], [-0.122, 6.55, 19.971], [-0.667, 3.97, 19.965], [-1.255, 1.443, 19.797], [2.468, 7.45, 19.916], [-2.669, 5.704, 20.026], [-3.2, 3.156, 19.902], [0.5, 9.206, 19.995]]}, "structure_relaxed_in_r2scan": {"lattice_angstrom": [[4.319, 8.638, 0.0], [-8.638, 4.319, 0.0], [-4.145, -1.996, 35.769]], "species": ["Zn", "Zn", "Zn", "Zn", "Zn", "Zn", "Zn", "Zn", "Zn", "Zn", "Zn", "Zn", "Zn", "Zn", "Zn", "Zn", "Zn", "Zn", "Zn", "Zn", "Zn", "Zn", "Zn", "Zn", "As", "As", "As", "As", "As", "In", "In", "In", "In", "In", "As", "As", "As", "As", "As", "In", "In", "In", "In", "In", "As", "As", "As", "As", "As", "In", "In", "In", "In", "In", "As", "As", "As", "As", "As", "In", "In", "In", "In", "In", "As", "As", "As", "As", "As", "In", "In", "In", "In", "In", "As", "As", "As", "As", "As", "In", "In", "In", "In", "In", "As", "As", "As", "As", "As", "In", "In", "In", "In", "In", "As", "As", "As", "Zn", "Zn", "Zn", "Zn", "Zn", "Zn", "Zn", "Zn", "Zn", "Zn", "Zn", "Zn", "Zn", "Zn", "Zn", "Zn", "Zn", "Zn", "Zn", "Zn", "Zn", "Zn", "Zn", "Zn", "Zn", "Zn", "Zn", "Zn", "Zn", "Zn", "Zn", "Zn", "Zn", "Zn", "Zn", "Zn", "Zn", "Zn", "Zn", "Zn", "Zn", "Zn", "Zn", "Zn", "Zn", "Zn", "Zn", "Zn", "Zn", "Zn", "Zn", "Zn", "Zn", "Zn", "Zn", "Zn", "Zn", "Zn", "Zn", "Zn"], "cartesian_positions_angstrom": [[-2.181, 5.687, -13.717], [-1.612, 8.265, -13.771], [-1.092, 10.839, -13.737], [-4.261, 7.459, -13.744], [-0.161, 3.937, -13.576], [-6.782, 6.56, -13.698], [-0.777, 1.329, -13.459], [-4.886, 4.769, -13.676], [3.004, 7.377, -13.503], [-3.118, 12.547, -13.586], [0.924, 9.169, -13.487], [-2.867, 3.088, -13.527], [0.444, 6.511, -13.541], [2.447, 4.847, -13.553], [-3.633, 9.96, -13.587], [-3.501, 4.898, -11.599], [0.668, 1.952, -11.401], [-2.943, 7.324, -11.552], [-0.891, 5.373, -11.446], [-0.323, 7.865, -11.422], [-2.358, 11.082, -11.41], [-1.878, 1.739, -11.221], [-5.416, 6.556, -11.402], [1.74, 6.226, -11.242], [2.054, 8.34, -9.981], [-6.513, 8.449, -10.087], [-6.582, 4.473, -10.086], [-2.156, 3.775, -9.868], [-2.158, 9.067, -10.01], [-4.382, 8.656, -8.461], [0.068, 4.224, -8.372], [4.267, 8.577, -8.447], [-0.007, 8.65, -8.35], [-4.406, 4.325, -8.438], [-0.017, 10.82, -6.864], [-4.31, 6.492, -6.916], [-4.324, 10.775, -6.87], [-0.008, 2.075, -6.858], [-0.024, 6.437, -6.896], [2.16, 6.478, -5.344], [-2.16, 2.16, -5.344], [-2.16, 6.478, -5.344], [-2.16, 10.797, -5.344], [-6.478, 6.478, -5.344], [2.16, 8.638, -3.818], [-2.16, 4.319, -3.818], [-2.16, 8.638, -3.818], [-6.478, 4.319, -3.818], [2.16, 4.319, -3.818], [-4.319, 8.638, -2.29], [0.0, 0.0, -2.29], [0.0, 4.319, -2.29], [0.0, 8.638, -2.29], [-4.319, 4.319, -2.29], [-4.319, 10.797, -0.764], [0.0, 2.16, -0.764], [0.0, 6.478, -0.764], [-4.319, 2.16, -0.764], [-4.319, 6.478, -0.764], [-2.16, 6.478, 0.764], [-2.16, 10.797, 0.764], [-6.478, 6.478, 0.764], [2.16, 6.478, 0.764], [-2.16, 2.16, 0.764], [-2.16, 8.638, 2.29], [-6.478, 4.319, 2.29], [2.16, 4.319, 2.29], [2.16, 8.638, 2.29], [-2.16, 4.319, 2.29], [0.0, 4.319, 3.818], [0.0, 8.638, 3.818], [-4.319, 4.319, 3.818], [-4.319, 8.638, 3.818], [4.319, 8.638, 3.818], [0.0, 6.478, 5.344], [-4.319, 2.16, 5.344], [-4.319, 6.478, 5.344], [-4.319, 10.797, 5.344], [0.0, 2.16, 5.344], [-6.465, 6.456, 6.878], [2.151, 6.537, 6.862], [-2.156, 2.157, 6.876], [-2.168, 6.491, 6.874], [-2.159, 10.814, 6.886], [-6.399, 8.672, 8.331], [-2.132, 8.64, 8.396], [-2.245, 4.321, 8.401], [2.113, 8.664, 8.451], [-6.447, 4.326, 8.458], [0.023, 4.312, 9.706], [-4.338, 12.794, 9.931], [-4.276, 8.913, 9.926], [-0.046, 8.932, 10.035], [-4.325, 4.02, 10.088], [0.128, 6.398, 11.419], [-4.567, 6.613, 11.42], [-0.036, 2.289, 11.447], [-4.031, 10.862, 11.709], [-0.172, 10.677, 12.068], [2.191, 6.645, 12.695], [-6.541, 6.036, 12.762], [-3.864, 4.486, 12.918], [-1.915, 2.848, 12.926], [4.045, 8.621, 13.01], [-5.053, 8.888, 13.09], [-6.414, 3.498, 13.169], [-0.638, 8.085, 13.175], [0.958, 4.058, 13.103], [-1.336, 5.356, 13.171], [-2.48, 9.706, 13.257], [-3.09, 7.211, 13.276], [1.605, 9.159, 13.333], [-5.323, 4.882, 15.114], [-1.183, 1.443, 15.261], [2.533, 7.495, 15.304], [-3.296, 3.034, 15.32], [2.011, 4.993, 15.263], [-0.648, 3.974, 15.291], [-2.778, 5.657, 15.377], [-7.252, 6.655, 15.317], [-4.092, 10.076, 15.422], [-0.064, 6.53, 15.465], [-7.86, 4.015, 15.42], [-4.707, 7.465, 15.413], [-1.544, 10.91, 15.465], [-2.088, 8.277, 15.481], [0.395, 9.123, 15.547], [-5.764, 6.269, 17.554], [-6.326, 3.708, 17.647], [-2.597, 9.757, 17.704], [-3.159, 7.134, 17.651], [0.867, 3.733, 17.565], [0.29, 1.121, 17.582], [-4.606, 11.49, 17.653], [-5.174, 8.869, 17.637], [-1.198, 5.391, 17.612], [-1.742, 2.821, 17.61], [2.032, 8.894, 17.602], [1.465, 6.312, 17.624], [-3.764, 4.546, 17.644], [-0.016, 10.608, 17.662], [-0.573, 7.987, 17.718], [-4.692, 7.429, 19.853], [-5.249, 4.843, 19.866], [-1.538, 10.866, 19.918], [-2.127, 8.288, 19.893], [1.882, 4.832, 19.786], [-7.296, 6.587, 19.806], [-7.875, 3.974, 19.904], [-4.127, 10.022, 19.872], [-0.118, 6.558, 19.922], [-0.685, 3.995, 19.858], [-1.258, 1.405, 19.824], [2.452, 7.426, 19.868], [-2.672, 5.71, 19.962], [-3.259, 3.115, 19.901], [0.434, 9.144, 19.985]]}}], "notes_on_the_results": {"why_null": "Values of interface_energy_J_per_m2 and interface_energy_with_no_reservoir_J_per_m2 that aren't known to be sound are left out.", "notes": ["in cells 1 and 2 the two interfaces together are rich in the semiconductor's anions, as the search could choose among a face's endings and add atoms; a real contact with fewer to draw on could have another barrier", "at electron barriers under 0.11 eV the Fermi level is inside r²SCAN's own conduction band, whose electrons may hold the barrier up", "in 1 of its 3 cells the two crystals have mixed, so the interface isn't abrupt: the barrier there is that of the mixed layer found, and not of the contact's own crystal and face, and the interface energy includes the heat of that reaction, as far as this thin cell and short search let it go", "the search could add or remove atoms at the chemical potentials given, as if from a reservoir", "in cells 1 and 2 the thin contact has sheared, changed its structure or lost its order, as most atoms in its middle have left its crystal's sites, and the interface energy includes what that gained", "the learned potential has this contact's own cell up to 12% from r²SCAN's, so its choice of cells, and the strain energy that the interface energy rests on, are less sure"]}, "run_times": ["structure search with the learned potential PET-MAD, 3 runs (130 to 202 atoms): 628 to 1,463 s each on 16 vCPUs (AMD EPYC).", "r²SCAN relaxation in our DFT code (202 atoms): 173 s on 60 vCPUs (Intel Xeon).", "r²SCAN single point in our DFT code (202 atoms): 805 s on 60 vCPUs (Intel Xeon).", "r²SCAN relaxation in our DFT code, 2 runs (130 to 157 atoms): 104 to 261 s each on 16 vCPUs (AMD EPYC).", "r²SCAN single point in our DFT code (130 atoms): 402 s on 16 vCPUs (Intel Xeon).", "r²SCAN single point in our DFT code (157 atoms): 272 s on 60 vCPUs (Intel Xeon)."]}